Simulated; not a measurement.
{"material": "amorphous In₅₅Zn₂₄Zr₂₁ oxide", "nominal_atomic_percent": {"In": 22.13, "O": 59.76, "Zn": 9.66, "Zr": 8.45}, "how_its_cells_were_made": "The learned potential PET-MAD-S 1.6 cooled 6 melts of about 99 atoms (starting temperature 3500 to 4100 K) at 78 to 90 K/ps, with its pressure corrected to DFT's, to 45% of their starting temperature, and then to 300 K in a few ps. VASP, in r²SCAN+rVV10 without spin, then relaxed each glass's atoms and volume at 0 K. Springs kept the hot anions from pairing. So fast a quench leaves more disorder than a real glass has, and the composition may really crystallise or unmix.", "cell": "Number 1 of 6. One cell's values scatter about the glass's.", "atoms_in_the_cell": {"In": 22, "O": 59, "Zn": 10, "Zr": 8}, "structure": {"method": "A learned potential's quench, last relaxed in r²SCAN+rVV10 by our DFT code.", "cubic_cell_side_angstrom": 10.925, "positions_angstrom": {"In": [[5.99, 2.87, 4.02], [7.24, 3.28, 8.16], [6.01, 0.23, 1.49], [2.61, 2.29, 5.84], [9.1, 8.5, 3.94], [5.54, 0.06, 6.49], [3.82, 9.07, 2.15], [9.24, 3.09, 2.88], [1.99, 5.2, 7.33], [7.45, 0.43, 9.21], [9.36, 6.14, 1.72], [5.14, 6.25, 1.77], [3.91, 5.25, 4.45], [1.47, 4.89, 1.43], [10.21, 5.6, 9.47], [2.44, 10.58, 10.46], [8.64, 0.5, 5.39], [0.04, 8.12, 6.93], [5.82, 8.48, 4.54], [0.74, 8.53, 1.89], [0.97, 10.75, 4.77], [2.38, 1.4, 2.0]], "O": [[6.0, 1.54, 8.07], [3.63, 0.77, 6.85], [1.36, 6.76, 5.9], [8.91, 1.81, 7.34], [2.22, 3.06, 0.85], [5.94, 5.07, 0.25], [2.18, 5.39, 3.38], [9.2, 1.6, 1.5], [9.18, 7.4, 6.02], [6.73, 10.1, 10.77], [8.82, 6.98, 10.75], [10.86, 1.78, 9.55], [2.42, 8.64, 0.51], [1.02, 10.87, 1.24], [7.99, 6.8, 3.31], [6.67, 9.77, 7.92], [6.1, 2.17, 2.03], [0.65, 7.05, 8.68], [4.24, 7.4, 3.56], [5.19, 8.05, 0.68], [7.65, 2.35, 10.11], [6.45, 6.98, 5.85], [9.58, 9.06, 1.67], [6.79, 4.59, 6.53], [8.39, 4.88, 8.87], [5.58, 4.98, 3.31], [4.03, 7.07, 9.06], [2.11, 1.32, 4.0], [2.86, 1.54, 9.75], [9.24, 10.32, 9.58], [9.69, 9.96, 6.85], [1.57, 9.37, 6.18], [3.98, 9.81, 9.13], [4.4, 9.2, 5.92], [4.2, 3.23, 4.91], [1.22, 9.98, 8.82], [10.74, 7.27, 3.41], [6.61, 7.22, 8.75], [7.78, 3.88, 4.09], [3.86, 0.11, 1.21], [2.07, 9.21, 3.42], [9.83, 2.1, 4.65], [0.65, 1.27, 6.6], [7.6, 9.51, 5.06], [2.3, 5.06, 9.53], [9.76, 4.84, 5.54], [10.04, 10.41, 3.95], [1.25, 3.92, 5.55], [0.2, 4.17, 8.04], [0.55, 6.71, 0.69], [2.69, 3.22, 7.79], [6.67, 1.19, 5.14], [0.03, 4.15, 10.79], [3.79, 5.9, 6.43], [5.29, 4.32, 8.62], [3.27, 5.93, 0.73], [8.5, 4.28, 1.21], [10.65, 4.64, 2.74], [5.61, 9.82, 2.97]], "Zn": [[4.26, 4.95, 10.12], [4.17, 2.05, 8.41], [8.79, 8.94, 10.82], [7.91, 8.65, 6.91], [2.9, 10.0, 7.49], [2.79, 8.22, 5.07], [7.31, 5.91, 10.09], [10.08, 0.04, 1.89], [9.49, 2.74, 10.82], [6.84, 3.4, 0.73]], "Zr": [[5.47, 8.65, 9.67], [5.52, 5.99, 7.47], [0.48, 5.57, 4.47], [2.28, 7.06, 10.12], [1.51, 3.05, 9.63], [10.63, 0.22, 8.3], [10.37, 3.04, 6.42], [7.88, 5.6, 5.11]]}}, "density": {"method": "The volume that VASP's r²SCAN+rVV10 gave after the learned potential's quench.", "known_error": "It was 4% from the measured density (root mean square) in 45 oxide glasses and dense films.", "g_per_cm3": 6.18}, "thermal_conductivity": {"method": "Calculated by the harmonic theory of Allen and Feldman, in r²SCAN+rVV10 without spin, by our plane-wave PAW DFT code. That relaxed the cell's atoms again at its volume, to 0.003 eV/Å, and found its force constants by perturbation theory, at 500 eV and Γ. They were interpolated to 4×4×4 wavevectors, with the long-ranged forces of the Born charges. A mode's diffusivity sums its couplings to the others by the heat flux, and we gave that sum's delta function a Gaussian's standard deviation of 0.97 meV, which is four spacings of the lower half of the modes. The modes have Bose–Einstein statistics, and the structure is frozen at every temperature. Anharmonicity, the long free paths of sound waves, any electrons' heat and a film's interfaces are left out.", "known_error": "It usually reads low, and it failed its check on films. For about 55 bulk oxide glasses at room temperature, it gave a median 0.8 of the measured value, and 0.65 to 1.1 for eight in ten. About a quarter of those were measured as diffusivities, which we multiplied by our own heat capacities. For 19 oxide and nitride films the median was 0.8 too, but that range was 0.5 to 1.6, and it predicted the changes between one laboratory's films no better than assuming none. In–Zn and In–Ga–Zn oxides read 0.45 to 0.75, and no oxide of Hf or Zr could be checked. Other temperatures are nearly unchecked, and the cold values can be much lower still, as Si₃N₄'s was at 100 K.", "cautions": ["Some of these results are doubtful; see the notes after them."], "at_300_k_w_per_m_k": 0.856, "along_x_y_and_z_at_300_k_w_per_m_k": [0.831, 0.89, 0.848], "by_temperature_w_per_m_k": {"100 K": 0.474, "150 K": 0.627, "200 K": 0.733, "250 K": 0.806, "300 K": 0.856, "400 K": 0.917, "500 K": 0.95, "600 K": 0.969}, "notes_on_the_results": {"cautions": ["In this cell, some interpolated modes away from Γ are imaginary, and are left out."]}}, "dielectric_response": {"method": "Perturbation theory in r²SCAN+rVV10 by our DFT code, on a shifted 2×2×2 mesh, with the ions' part from the harmonic modes at Γ. One soft mode can dominate that part in a cell.", "known_error": "These weren't themselves checked against measurements. In 356 oxide cells both constants were a median 2% above those of a method in VASP, whose static constant erred by about 25% against measured oxides. That one was 1.6 to 1.8 times too high for five of nine films with much La or Zr, and only 0.4 to 0.6 of the four highest measured constants, those of Nb₂O₅, SrTa₂O₆, LaLuO₃ and a bismuth borate.", "electronic_dielectric_constant": 4.4, "static_dielectric_constant": 21.4, "mean_born_charges_e": {"In": 3.27, "O": -2.27, "Zn": 2.2, "Zr": 5.03}}, "run_times": ["r²SCAN+rVV10 relaxation, perturbation theory with a field and Allen–Feldman sums in our DFT code (99 atoms): 835 s on 16 vCPUs (AMD EPYC)."]}